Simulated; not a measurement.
{"formula": "TlYSe2", "space_group": "P6_3/mmc", "property": "effective masses", "method": {"name": "r²SCAN+rVV10 without spin–orbit coupling or phonons, as the bare bands' conductivity masses, averaged over each edge's carriers at 300 K", "program": "The DFT code and BoltzTraP2 26.3.1", "known_error": "Without spin–orbit coupling, masses in compounds of Tl, Pb, Bi, Po or At can be far off, and in our tests on two lead chalcogenides were about four times the measured ones or more."}, "notes": ["A carrier's mass is the harmonic mean over directions.", "The distance to the next band is the least at one k-point, among the states within 0.1 eV of the edge.", "Spin–orbit coupling on its heavy atoms can change the masses markedly.", "The remaining notes are on the crystal's structure and ground state.", "The gap in r²SCAN+rVV10 is typically 20 to 30% too narrow, by our tests.", "With spin–orbit coupling a gap in r²SCAN+rVV10 is usually too narrow, so it needn't be nearer the real one than the gap without."], "structure": {"cell": {"a": 4.129, "c": 15.464}, "sites": [["Tl", "2c", "1/3", "2/3", 0.25], ["Y", "2a", 0, 0, 0], ["Se", "4f", "1/3", "2/3", 0.603]], "relaxed_in": "r²SCAN+rVV10", "starting_structure": "a calculated one from the Alexandria database"}, "values": {"electron_mass_mₑ": 0.51, "electron_masses_by_direction_mₑ": {"in the ab plane": 0.49, "along c": 0.55}, "electron_density_of_states_mass_mₑ": 0.81, "effective_density_of_conduction_states_at_300_K_per_cm3": 1.8e+19, "conduction_bottom_at": "K", "distance_to_the_next_conduction_band_eV": 0.08, "hole_mass_mₑ": 0.3, "hole_masses_by_direction_mₑ": {"in the ab plane": 0.46, "along c": 0.18}, "hole_density_of_states_mass_mₑ": 0.33, "effective_density_of_valence_states_at_300_K_per_cm3": 4.7e+18, "valence_top_at": "Γ", "distance_to_the_next_valence_band_eV": 0.85}, "ground_state": {"method": "r²SCAN+rVV10", "program": "dft", "energy_above_hull_meV_per_atom": 0, "magnetic_order": "none"}, "run_times": {"this_property": ["r²SCAN+rVV10 single point with band energies, 2 runs (8 atoms, 72 k-points): 21 s (bands at 51 k-points) and 22 s (bands at 28 k-points) on 4 vCPUs (Intel Xeon).", "r²SCAN+rVV10 single point with band energies, 4 runs (8 atoms, 72 k-points): from 5 s to 16 s (both of those: bands at 320 k-points) on 16 vCPUs, summing to 46 s.", "BoltzTraP2, band interpolation and Boltzmann transport (8 atoms, 5 bands, 413 irreducible k-points): 18 s on 4 vCPUs (AMD EPYC).", "Together these used 16 vCPU-minutes."]}}